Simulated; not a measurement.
{"series": "Core levels of the products of the adsorption of Zr(NMe2)4 on the metals, nitrides and oxides that meet in selective deposition", "what_changes": "the surface", "about": "These values are gathered from the members' own records, and the series may have further members that aren't given here. A pair of members is compared in the methods that have both. The methods disagree on it if two put it in opposite orders, each by more than any stated margin, and it's otherwise too close to tell if one is within that margin. Signs are counted likewise. A percentage is null where the mean size is within the margin. Agreement between methods doesn't show that they're right.", "quantities": [{"quantity": "shift from free Zr(NMe2)4's Zr bonded to 4 N, in eV", "methods_and_checks": ["Plane-wave PAW DFT in VASP 6.6.1, as the difference of total energies with and without a core hole, corrected on a surface for the hole's periodic images. Each functional takes the same structure, which r²SCAN+rVV10 in our DFT code relaxed, mostly from a learned potential's proposal. Each element's binding energies are tied to one measured line, so the functionals' agreement on their size shows little, and it's their changes between members that test them. The runs have a frozen core, and on our test molecules r²SCAN's 2p shifts of Al, Si, P and S were on average 6 to 7% larger than all-electron PySCF's, by up to 0.6 eV, and some metals' were off by as large a share or more. A small shift whose initial- and final-state parts nearly cancel can be off by a larger one. A member with unlike atoms of an element gives the sort that its note names. Unless the quantity names an element, that atom can be of another element from one member to the next, as the one that binds comes first. Outside metals each face has its own zero, its vacuum level, so a change of binding energy between faces includes that of their potentials, and spectra wouldn't show it as it stands. Members can differ in their site and coverage, and their own records have the known errors."], "members": [{"member": "bare W(110)", "note": "3d5/2 of Zr in C8H23N4Zr, bonded to H and 4 N, and to 2 W of the surface; counted from free Zr(NMe2)4's Zr bonded to 4 N; its sort is unchecked against measurements", "r²SCAN": -0.24, "RPBE": -0.39, "PBEsol": -0.12}, {"member": "hydroxylated monoclinic HfO₂(-111), with 2.3 terminal OH and 2.3 bridging OH per nm²", "note": "3d5/2 of Zr in C6H18N3Zr, bonded to 3 N, and to 2 O of the surface; counted from free Zr(NMe2)4's Zr bonded to 4 N; its sort is unchecked against measurements", "r²SCAN": 0.55, "HSE06": 0.56, "PBEsol": 0.53}, {"member": "amorphous SiO₂ with 4.1 OH per nm²", "note": "3d5/2 of Zr in C8H26N4Zr, bonded to 4 N, and to 2 O of the surface; counted from free Zr(NMe2)4's Zr bonded to 4 N; its sort is unchecked against measurements", "r²SCAN": 1.34, "HSE06": 1.35, "PBEsol": 1.28}, {"member": "α-cristobalite SiO₂(101) with 4.9 single silanols per nm²", "note": "3d5/2 of Zr in C8H26N4Zr, bonded to 4 N, and to 2 O of the surface; counted from free Zr(NMe2)4's Zr bonded to 4 N; its sort is unchecked against measurements", "r²SCAN": 1.72, "HSE06": 1.76, "PBEsol": 1.64}], "agreement": {"margin": 0.1, "all methods": {"on_each_member's_sign": {"agree": 4, "disagree": 0}, "on_each_pair's_order": {"agree": 6, "disagree": 0}}, "PBEsol against r²SCAN": {"on_each_member's_sign": {"agree": 4, "disagree": 0}, "on_each_pair's_order": {"agree": 6, "disagree": 0}, "mean_difference": -0.01, "mean_absolute_difference_as_percent_of_the_mean_size": 7.3, "mean_absolute_difference_in_changes_between_members_as_percent_of_their_mean_size": 9.6}, "HSE06 against r²SCAN": {"on_each_member's_sign": {"agree": 3, "disagree": 0}, "on_each_pair's_order": {"agree": 3, "disagree": 0}, "mean_difference": 0.02, "mean_absolute_difference_as_percent_of_the_mean_size": 1.7, "mean_absolute_difference_in_changes_between_members_as_percent_of_their_mean_size": 2.6}}}, {"quantity": "shift from free Zr(NMe2)4's N bonded to 2 C and Zr, in eV", "methods_and_checks": ["Plane-wave PAW DFT in VASP 6.6.1, as the difference of total energies with and without a core hole, corrected on a surface for the hole's periodic images. Each functional takes the same structure, which r²SCAN+rVV10 in our DFT code relaxed, mostly from a learned potential's proposal. Each element's binding energies are tied to one measured line, so the functionals' agreement on their size shows little, and it's their changes between members that test them. The runs have a frozen core, and on our test molecules r²SCAN's 2p shifts of Al, Si, P and S were on average 6 to 7% larger than all-electron PySCF's, by up to 0.6 eV, and some metals' were off by as large a share or more. A small shift whose initial- and final-state parts nearly cancel can be off by a larger one. A member with unlike atoms of an element gives the sort that its note names. Unless the quantity names an element, that atom can be of another element from one member to the next, as the one that binds comes first. Outside metals each face has its own zero, its vacuum level, so a change of binding energy between faces includes that of their potentials, and spectra wouldn't show it as it stands. Members can differ in their site and coverage, and their own records have the known errors."], "members": [{"member": "bare W(110)", "note": "1s of N in C8H23N4Zr, bonded to 2 C and Zr, and to 2 W of the surface; counted from free Zr(NMe2)4's N bonded to 2 C and Zr; its sort is unchecked against measurements", "r²SCAN": 1.12, "RPBE": 0.99, "PBEsol": 1.19}, {"member": "hydroxylated monoclinic HfO₂(-111), with 2.3 terminal OH and 2.3 bridging OH per nm²", "note": "1s of N in C6H18N3Zr, bonded to 2 C and Zr, and to Hf of the surface; counted from free Zr(NMe2)4's N bonded to 2 C and Zr; its sort is unchecked against measurements", "r²SCAN": 0.18, "HSE06": 0.23, "PBEsol": 0.15}, {"member": "amorphous SiO₂ with 4.1 OH per nm²", "note": "1s of N in C8H26N4Zr, bonded to H, 2 C and Zr; counted from free Zr(NMe2)4's N bonded to 2 C and Zr; its sort is unchecked against measurements", "r²SCAN": 2.52, "HSE06": 2.59, "PBEsol": 2.37}, {"member": "α-cristobalite SiO₂(101) with 4.9 single silanols per nm²", "note": "1s of N in C8H26N4Zr, bonded to H, 2 C and Zr; the mean of 1 at 1.78 and 1 at 2.86 in r²SCAN; counted from free Zr(NMe2)4's N bonded to 2 C and Zr; its sort is unchecked against measurements", "r²SCAN": 2.32, "HSE06": 2.39, "PBEsol": 2.18}], "agreement": {"margin": 0.1, "all methods": {"on_each_member's_sign": {"agree": 4, "disagree": 0}, "on_each_pair's_order": {"agree": 6, "disagree": 0}}, "PBEsol against r²SCAN": {"on_each_member's_sign": {"agree": 4, "disagree": 0}, "on_each_pair's_order": {"agree": 6, "disagree": 0}, "mean_difference": -0.0625, "mean_absolute_difference_as_percent_of_the_mean_size": 6.4, "mean_absolute_difference_in_changes_between_members_as_percent_of_their_mean_size": 9.4}, "HSE06 against r²SCAN": {"on_each_member's_sign": {"agree": 3, "disagree": 0}, "on_each_pair's_order": {"agree": 3, "disagree": 0}, "mean_difference": 0.0633, "mean_absolute_difference_as_percent_of_the_mean_size": 3.8, "mean_absolute_difference_in_changes_between_members_as_percent_of_their_mean_size": 0.9}}}, {"quantity": "shift from free Zr(NMe2)4's C bonded to 3 H and N, in eV", "methods_and_checks": ["Plane-wave PAW DFT in VASP 6.6.1, as the difference of total energies with and without a core hole, corrected on a surface for the hole's periodic images. Each functional takes the same structure, which r²SCAN+rVV10 in our DFT code relaxed, mostly from a learned potential's proposal. Each element's binding energies are tied to one measured line, so the functionals' agreement on their size shows little, and it's their changes between members that test them. The runs have a frozen core, and on our test molecules r²SCAN's 2p shifts of Al, Si, P and S were on average 6 to 7% larger than all-electron PySCF's, by up to 0.6 eV, and some metals' were off by as large a share or more. A small shift whose initial- and final-state parts nearly cancel can be off by a larger one. A member with unlike atoms of an element gives the sort that its note names. Unless the quantity names an element, that atom can be of another element from one member to the next, as the one that binds comes first. Outside metals each face has its own zero, its vacuum level, so a change of binding energy between faces includes that of their potentials, and spectra wouldn't show it as it stands. Members can differ in their site and coverage, and their own records have the known errors."], "members": [{"member": "bare W(110)", "note": "1s of C in C8H23N4Zr, bonded to H and N, and to 3 W of the surface; counted from free Zr(NMe2)4's C bonded to 3 H and N (the mean of 8 such atoms, at 290.89 eV in r²SCAN, which lie from 290.81 to 290.98); its sort is unchecked against measurements", "r²SCAN": -1.7, "RPBE": -1.78, "PBEsol": -1.43}, {"member": "hydroxylated monoclinic HfO₂(-111), with 2.3 terminal OH and 2.3 bridging OH per nm²", "note": "1s of C in C6H18N3Zr, bonded to 3 H and N; counted from free Zr(NMe2)4's C bonded to 3 H and N (the mean of 8 such atoms, at 290.89 eV in r²SCAN, which lie from 290.81 to 290.98); its sort is unchecked against measurements", "r²SCAN": -0.17, "HSE06": -0.16, "PBEsol": -0.17}, {"member": "amorphous SiO₂ with 4.1 OH per nm²", "note": "1s of C in C8H26N4Zr, bonded to 3 H and N; counted from free Zr(NMe2)4's C bonded to 3 H and N (the mean of 8 such atoms, at 290.89 eV in r²SCAN, which lie from 290.81 to 290.98); its sort is unchecked against measurements", "r²SCAN": 0.49, "HSE06": 0.48, "PBEsol": 0.47}, {"member": "α-cristobalite SiO₂(101) with 4.9 single silanols per nm²", "note": "1s of C in C8H26N4Zr, bonded to 3 H and N; counted from free Zr(NMe2)4's C bonded to 3 H and N (the mean of 8 such atoms, at 290.89 eV in r²SCAN, which lie from 290.81 to 290.98); its sort is unchecked against measurements", "r²SCAN": 0.46, "HSE06": 0.47, "PBEsol": 0.44}], "agreement": {"margin": 0.1, "all methods": {"on_each_member's_sign": {"agree": 4, "disagree": 0}, "on_each_pair's_order": {"agree": 5, "disagree": 0, "too_close_to_tell": 1}}, "PBEsol against r²SCAN": {"on_each_member's_sign": {"agree": 4, "disagree": 0}, "on_each_pair's_order": {"agree": 5, "disagree": 0, "too_close_to_tell": 1}, "mean_difference": 0.0575, "mean_absolute_difference_as_percent_of_the_mean_size": 11.0, "mean_absolute_difference_in_changes_between_members_as_percent_of_their_mean_size": 12.4}, "HSE06 against r²SCAN": {"on_each_member's_sign": {"agree": 3, "disagree": 0}, "on_each_pair's_order": {"agree": 2, "disagree": 0, "too_close_to_tell": 1}, "mean_difference": 0.00333, "mean_absolute_difference_as_percent_of_the_mean_size": 2.7, "mean_absolute_difference_in_changes_between_members_as_percent_of_their_mean_size": 3.0}}}, {"quantity": "shift from the substrate's own line, of a surface atom that the species has changed, in eV", "methods_and_checks": ["Plane-wave PAW DFT in VASP 6.6.1, as the difference of total energies with and without a core hole, corrected on a surface for the hole's periodic images. Each functional takes the same structure, which r²SCAN+rVV10 in our DFT code relaxed, mostly from a learned potential's proposal. Each element's binding energies are tied to one measured line, so the functionals' agreement on their size shows little, and it's their changes between members that test them. The runs have a frozen core, and on our test molecules r²SCAN's 2p shifts of Al, Si, P and S were on average 6 to 7% larger than all-electron PySCF's, by up to 0.6 eV, and some metals' were off by as large a share or more. A small shift whose initial- and final-state parts nearly cancel can be off by a larger one. A member with unlike atoms of an element gives the sort that its note names. Unless the quantity names an element, that atom can be of another element from one member to the next, as the one that binds comes first. Outside metals each face has its own zero, its vacuum level, so a change of binding energy between faces includes that of their potentials, and spectra wouldn't show it as it stands. Members can differ in their site and coverage, and their own records have the known errors."], "members": [{"member": "bare W(110)", "note": "4f7/2 of surface W bonded to H and 10 W, and to C and Zr of the species; its sort is unchecked against measurements", "r²SCAN": -0.23, "RPBE": -0.22, "PBEsol": -0.22}, {"member": "hydroxylated monoclinic HfO₂(-111), with 2.3 terminal OH and 2.3 bridging OH per nm²", "note": "4f7/2 of surface Hf bonded to 6 O, and to N of the species; its sort is unchecked against measurements", "r²SCAN": -0.05, "HSE06": -0.02, "PBEsol": -0.07}, {"member": "amorphous SiO₂ with 4.1 OH per nm²", "note": "1s of surface O bonded to Si, and to Zr of the species; its sort is unchecked against measurements", "r²SCAN": -2.17, "HSE06": -2.17, "PBEsol": -2.03}, {"member": "α-cristobalite SiO₂(101) with 4.9 single silanols per nm²", "note": "1s of surface O bonded to Si, and to Zr of the species; its sort is unchecked against measurements", "r²SCAN": -1.66, "HSE06": -1.66, "PBEsol": -1.57}], "agreement": {"margin": 0.1, "all methods": {"on_each_member's_sign": {"agree": 3, "disagree": 0, "too_close_to_tell": 1}, "on_each_pair's_order": {"agree": 6, "disagree": 0}}, "PBEsol against r²SCAN": {"on_each_member's_sign": {"agree": 3, "disagree": 0, "too_close_to_tell": 1}, "on_each_pair's_order": {"agree": 6, "disagree": 0}, "mean_difference": 0.055, "mean_absolute_difference_as_percent_of_the_mean_size": 6.3, "mean_absolute_difference_in_changes_between_members_as_percent_of_their_mean_size": 7.2}, "HSE06 against r²SCAN": {"on_each_member's_sign": {"agree": 2, "disagree": 0, "too_close_to_tell": 1}, "on_each_pair's_order": {"agree": 3, "disagree": 0}, "mean_difference": 0.01, "mean_absolute_difference_as_percent_of_the_mean_size": 0.8, "mean_absolute_difference_in_changes_between_members_as_percent_of_their_mean_size": 1.4}}}, {"quantity": "Zr 3d5/2 binding energy from the clean face's vacuum level, in eV", "methods_and_checks": ["Plane-wave PAW DFT in VASP 6.6.1, as the difference of total energies with and without a core hole, corrected on a surface for the hole's periodic images. Each functional takes the same structure, which r²SCAN+rVV10 in our DFT code relaxed, mostly from a learned potential's proposal. Each element's binding energies are tied to one measured line, so the functionals' agreement on their size shows little, and it's their changes between members that test them. The runs have a frozen core, and on our test molecules r²SCAN's 2p shifts of Al, Si, P and S were on average 6 to 7% larger than all-electron PySCF's, by up to 0.6 eV, and some metals' were off by as large a share or more. A small shift whose initial- and final-state parts nearly cancel can be off by a larger one. A member with unlike atoms of an element gives the sort that its note names. Unless the quantity names an element, that atom can be of another element from one member to the next, as the one that binds comes first. Outside metals each face has its own zero, its vacuum level, so a change of binding energy between faces includes that of their potentials, and spectra wouldn't show it as it stands. Members can differ in their site and coverage, and their own records have the known errors."], "members": [{"member": "hydroxylated monoclinic HfO₂(-111), with 2.3 terminal OH and 2.3 bridging OH per nm²", "note": "3d5/2 of Zr in C6H18N3Zr, bonded to 3 N, and to 2 O of the surface; its sort is unchecked against measurements", "r²SCAN": 185.76, "HSE06": 185.78, "PBEsol": 185.46}, {"member": "amorphous SiO₂ with 4.1 OH per nm²", "note": "3d5/2 of Zr in C8H26N4Zr, bonded to 4 N, and to 2 O of the surface; its sort is unchecked against measurements", "r²SCAN": 186.56, "HSE06": 186.57, "PBEsol": 186.21}, {"member": "α-cristobalite SiO₂(101) with 4.9 single silanols per nm²", "note": "3d5/2 of Zr in C8H26N4Zr, bonded to 4 N, and to 2 O of the surface; its sort is unchecked against measurements", "r²SCAN": 186.94, "HSE06": 186.98, "PBEsol": 186.57}], "agreement": {"margin": 0.1, "all methods": {"on_each_member's_sign": {"agree": 3, "disagree": 0}, "on_each_pair's_order": {"agree": 3, "disagree": 0}}, "HSE06 against r²SCAN": {"on_each_member's_sign": {"agree": 3, "disagree": 0}, "on_each_pair's_order": {"agree": 3, "disagree": 0}, "mean_difference": 0.0233, "mean_absolute_difference_as_percent_of_the_mean_size": 0.0, "mean_absolute_difference_in_changes_between_members_as_percent_of_their_mean_size": 2.5}, "PBEsol against r²SCAN": {"on_each_member's_sign": {"agree": 3, "disagree": 0}, "on_each_pair's_order": {"agree": 3, "disagree": 0}, "mean_difference": -0.34, "mean_absolute_difference_as_percent_of_the_mean_size": 0.2, "mean_absolute_difference_in_changes_between_members_as_percent_of_their_mean_size": 5.9}}}, {"quantity": "N 1s binding energy from the clean face's vacuum level, in eV", "methods_and_checks": ["Plane-wave PAW DFT in VASP 6.6.1, as the difference of total energies with and without a core hole, corrected on a surface for the hole's periodic images. Each functional takes the same structure, which r²SCAN+rVV10 in our DFT code relaxed, mostly from a learned potential's proposal. Each element's binding energies are tied to one measured line, so the functionals' agreement on their size shows little, and it's their changes between members that test them. The runs have a frozen core, and on our test molecules r²SCAN's 2p shifts of Al, Si, P and S were on average 6 to 7% larger than all-electron PySCF's, by up to 0.6 eV, and some metals' were off by as large a share or more. A small shift whose initial- and final-state parts nearly cancel can be off by a larger one. A member with unlike atoms of an element gives the sort that its note names. Unless the quantity names an element, that atom can be of another element from one member to the next, as the one that binds comes first. Outside metals each face has its own zero, its vacuum level, so a change of binding energy between faces includes that of their potentials, and spectra wouldn't show it as it stands. Members can differ in their site and coverage, and their own records have the known errors."], "members": [{"member": "hydroxylated monoclinic HfO₂(-111), with 2.3 terminal OH and 2.3 bridging OH per nm²", "note": "1s of N in C6H18N3Zr, bonded to 2 C and Zr, and to Hf of the surface; its sort is unchecked against measurements", "r²SCAN": 403.02, "HSE06": 403.11, "PBEsol": 403.16}, {"member": "amorphous SiO₂ with 4.1 OH per nm²", "note": "1s of N in C8H26N4Zr, bonded to H, 2 C and Zr; its sort is unchecked against measurements", "r²SCAN": 405.37, "HSE06": 405.47, "PBEsol": 405.38}, {"member": "α-cristobalite SiO₂(101) with 4.9 single silanols per nm²", "note": "1s of N in C8H26N4Zr, bonded to H, 2 C and Zr; the mean of 1 at 404.63 and 1 at 405.70 in r²SCAN; its sort is unchecked against measurements", "r²SCAN": 405.16, "HSE06": 405.26, "PBEsol": 405.2}], "agreement": {"margin": 0.1, "all methods": {"on_each_member's_sign": {"agree": 3, "disagree": 0}, "on_each_pair's_order": {"agree": 3, "disagree": 0}}, "HSE06 against r²SCAN": {"on_each_member's_sign": {"agree": 3, "disagree": 0}, "on_each_pair's_order": {"agree": 3, "disagree": 0}, "mean_difference": 0.0967, "mean_absolute_difference_as_percent_of_the_mean_size": 0.0, "mean_absolute_difference_in_changes_between_members_as_percent_of_their_mean_size": 0.4}, "PBEsol against r²SCAN": {"on_each_member's_sign": {"agree": 3, "disagree": 0}, "on_each_pair's_order": {"agree": 3, "disagree": 0}, "mean_difference": 0.0633, "mean_absolute_difference_as_percent_of_the_mean_size": 0.0, "mean_absolute_difference_in_changes_between_members_as_percent_of_their_mean_size": 5.5}}}, {"quantity": "C 1s binding energy from the clean face's vacuum level, in eV", "methods_and_checks": ["Plane-wave PAW DFT in VASP 6.6.1, as the difference of total energies with and without a core hole, corrected on a surface for the hole's periodic images. Each functional takes the same structure, which r²SCAN+rVV10 in our DFT code relaxed, mostly from a learned potential's proposal. Each element's binding energies are tied to one measured line, so the functionals' agreement on their size shows little, and it's their changes between members that test them. The runs have a frozen core, and on our test molecules r²SCAN's 2p shifts of Al, Si, P and S were on average 6 to 7% larger than all-electron PySCF's, by up to 0.6 eV, and some metals' were off by as large a share or more. A small shift whose initial- and final-state parts nearly cancel can be off by a larger one. A member with unlike atoms of an element gives the sort that its note names. Unless the quantity names an element, that atom can be of another element from one member to the next, as the one that binds comes first. Outside metals each face has its own zero, its vacuum level, so a change of binding energy between faces includes that of their potentials, and spectra wouldn't show it as it stands. Members can differ in their site and coverage, and their own records have the known errors."], "members": [{"member": "hydroxylated monoclinic HfO₂(-111), with 2.3 terminal OH and 2.3 bridging OH per nm²", "note": "1s of C in C6H18N3Zr, bonded to 3 H and N; its sort is unchecked against measurements", "r²SCAN": 290.72, "HSE06": 290.76, "PBEsol": 290.69}, {"member": "amorphous SiO₂ with 4.1 OH per nm²", "note": "1s of C in C8H26N4Zr, bonded to 3 H and N; its sort is unchecked against measurements", "r²SCAN": 291.38, "HSE06": 291.4, "PBEsol": 291.34}, {"member": "α-cristobalite SiO₂(101) with 4.9 single silanols per nm²", "note": "1s of C in C8H26N4Zr, bonded to 3 H and N; its sort is unchecked against measurements", "r²SCAN": 291.35, "HSE06": 291.39, "PBEsol": 291.31}], "agreement": {"margin": 0.1, "all methods": {"on_each_member's_sign": {"agree": 3, "disagree": 0}, "on_each_pair's_order": {"agree": 2, "disagree": 0, "too_close_to_tell": 1}}, "HSE06 against r²SCAN": {"on_each_member's_sign": {"agree": 3, "disagree": 0}, "on_each_pair's_order": {"agree": 2, "disagree": 0, "too_close_to_tell": 1}, "mean_difference": 0.0333, "mean_absolute_difference_as_percent_of_the_mean_size": 0.0, "mean_absolute_difference_in_changes_between_members_as_percent_of_their_mean_size": 3.0}, "PBEsol against r²SCAN": {"on_each_member's_sign": {"agree": 3, "disagree": 0}, "on_each_pair's_order": {"agree": 2, "disagree": 0, "too_close_to_tell": 1}, "mean_difference": -0.0367, "mean_absolute_difference_as_percent_of_the_mean_size": 0.0, "mean_absolute_difference_in_changes_between_members_as_percent_of_their_mean_size": 1.5}}}]}